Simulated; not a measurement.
{"formula": "BaAuIn4", "space_group": "Cmcm", "property": "electric field gradients and quadrupole couplings", "method": {"name": "r²SCAN", "program": "dft", "known_error": "These runs use's own PAW data, which differ from the ground state's."}, "notes": ["The gradients are for atoms at rest. Vzz is the tensor's principal value of largest size. A coupling is the size of eQVzz/h, for the isotope's tabulated quadrupole moment Q (Stone, IAEA, INDC(NDS)-0833, 2021). A site's number counts its element's sites in the structure's order.", "Spin–orbit coupling is left out, which can move the gradients at and beside Au and In. In our tests it moved some heavy elements' by next to nothing, and Bi's in Bi₂Se₃ by over half."], "caution": "Some of these results are doubtful; see the notes after them.", "values": {"sites": {"Ba": {"Vzz_1e21_V_per_m2": 5.72, "asymmetry": 0.24, "isotope": "137Ba", "quadrupole_coupling_size_MHz": 32.6, "highest_NQR_line_MHz": 16.5}, "Au": {"Vzz_1e21_V_per_m2": -1.86, "asymmetry": 0.84, "Vzz_axis": "along a", "isotope": "197Au", "quadrupole_coupling_size_MHz": 24.5, "highest_NQR_line_MHz": 13.6}, "In1": {"Vzz_1e21_V_per_m2": -6.84, "asymmetry": 0.93, "isotope": "115In", "quadrupole_coupling_size_MHz": 128, "highest_NQR_line_MHz": 19.7}, "In2": {"Vzz_1e21_V_per_m2": -9.64, "asymmetry": 0.18, "isotope": "115In", "quadrupole_coupling_size_MHz": 180, "highest_NQR_line_MHz": 29.9}, "In3": {"Vzz_1e21_V_per_m2": -7.73, "asymmetry": 0.39, "isotope": "115In", "quadrupole_coupling_size_MHz": 144, "highest_NQR_line_MHz": 23.8}}}, "structure": {"cell": {"a": 4.766, "b": 17.709, "c": 7.655}, "sites": [["Ba", "4c", 0, 0.3774, 0.25], ["Au", "4c", 0, 0.7241, 0.25], ["In", "4a", 0, 0, 0], ["In", "4c", 0, 0.5676, 0.25], ["In", "8f", 0, 0.1821, 0.0525]], "relaxed_in": "r²SCAN", "starting_structure": "a calculated one from the Alexandria database"}, "ground_state": {"method": "r²SCAN", "program": "dft", "energy_above_hull_meV_per_atom": 45, "magnetic_order": "none"}, "notes_on_the_results": {"notes": ["At Au, a coarser mesh of k-points changes the gradient by 13%.", "By Löwdin's projections in the DFT code, Au's d orbitals hold 9.60 electrons, and dxy + dx²−y² − (dxz + dyz)/2 − dz² is +0.01, with z along the axis of Vzz. These counts move charge from anions to cations, so they compare only between sites with like neighbours, and to about 0.03 electron. A positive imbalance makes Vzz more positive, but uneven p orbitals, which aren't counted, often outweigh it.", "The gradient at Au is less sure than the known error says. Those of linear gold(I) were 11 to 38% too small, and those of square-planar gold(III) up to 1.9 mm/s off, most of all where the measured one is near zero.", "At Ba, In1, In2 and In3, a coarser mesh of k-points may change the gradient by up to a quarter, or by 0.04 × 10²¹ V/m² where it is small.", "Where the asymmetry is near 1, Vzz's sign and axis say little."]}, "run_times": {"this_property": ["r²SCAN single point with electric field gradients (12 atoms, 648 k-points): 87 s on 4 vCPUs (Intel Xeon).", "r²SCAN single point with electric field gradients on a coarser k-mesh as a check (12 atoms, 360 k-points): 34 s on 4 vCPUs (Intel Xeon).", "r²SCAN single point (12 atoms, 320 k-points): 19 s on 16 vCPUs (AMD EPYC).", "Together these used 13 vCPU-minutes."]}}